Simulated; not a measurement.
{"material": "amorphous Sb₄₂As₁₁Se₄₇", "nominal_atomic_percent": {"As": 11.0, "Sb": 42.0, "Se": 47.0}, "how_its_cells_were_made": "A learned potential (a NEP) cooled 6 melts of about 100 atoms (starting temperature 1200 K) at 0.7 K/ps, under 0.3 GPa, and another, PET-MAD, annealed them. VASP, in r²SCAN+rVV10 without spin, then relaxed each glass's atoms and volume at 0 K. The melts were cooled under a load, which was chosen to bring six trial glasses near their measured densities. So fast a quench leaves more disorder than a real glass has, and the composition may really crystallise or unmix.", "cell": "Number 3 of 6. One cell's values scatter about the glass's.", "atoms_in_the_cell": {"As": 11, "Sb": 41, "Se": 46}, "structure": {"method": "A learned potential's quench, last relaxed in r²SCAN+rVV10 by our DFT code.", "cubic_cell_side_angstrom": 14.321, "positions_angstrom": {"As": [[1.63, 12.59, 13.63], [2.95, 13.55, 11.78], [9.05, 7.63, 9.69], [6.26, 6.82, 5.95], [13.78, 4.67, 10.17], [12.06, 4.11, 6.22], [6.38, 5.08, 7.63], [12.01, 6.13, 11.15], [7.45, 1.41, 8.52], [12.37, 12.79, 4.1], [10.2, 11.7, 3.64]], "Sb": [[2.44, 8.51, 6.63], [4.24, 5.82, 9.21], [5.24, 13.07, 13.42], [11.87, 0.18, 8.41], [8.84, 10.48, 1.57], [9.21, 1.94, 10.57], [3.3, 3.6, 1.32], [3.69, 10.74, 9.47], [14.18, 12.64, 2.13], [9.68, 14.24, 3.07], [6.24, 2.52, 6.24], [9.14, 7.9, 13.12], [7.8, 5.73, 4.0], [8.96, 5.3, 8.38], [13.69, 5.69, 7.69], [9.04, 10.49, 11.72], [9.26, 0.16, 13.7], [0.98, 9.27, 1.15], [5.46, 5.07, 12.6], [4.57, 13.09, 6.11], [1.49, 6.37, 10.71], [13.47, 11.09, 5.81], [6.76, 2.52, 2.07], [5.32, 9.96, 3.94], [3.73, 6.27, 5.14], [3.57, 13.97, 3.48], [4.86, 9.08, 14.15], [12.49, 8.92, 4.18], [13.85, 3.67, 13.83], [1.24, 13.68, 9.39], [5.2, 0.46, 9.68], [1.36, 2.59, 5.39], [8.41, 13.44, 7.53], [10.29, 4.59, 0.52], [2.05, 1.72, 12.4], [13.75, 7.59, 12.53], [13.36, 2.11, 1.96], [13.46, 12.84, 12.58], [11.66, 8.14, 9.34], [9.44, 10.23, 6.32], [12.7, 5.41, 3.93]], "Se": [[11.46, 0.02, 1.07], [5.87, 10.73, 12.38], [5.22, 11.01, 1.59], [6.91, 14.15, 5.26], [4.48, 3.61, 10.53], [4.76, 9.14, 7.73], [14.13, 11.77, 10.31], [7.69, 9.03, 3.75], [11.6, 11.16, 7.59], [8.08, 9.36, 8.4], [13.54, 6.11, 0.39], [4.3, 2.13, 3.77], [11.3, 2.63, 9.25], [13.17, 2.05, 5.84], [1.61, 4.46, 7.3], [11.11, 3.28, 2.7], [6.92, 0.04, 12.05], [2.12, 11.87, 7.7], [8.4, 3.38, 5.04], [11.45, 3.25, 13.0], [8.32, 3.05, 14.22], [1.59, 10.91, 3.09], [3.72, 0.87, 7.41], [0.1, 7.35, 4.9], [11.58, 9.75, 11.41], [10.28, 0.46, 6.35], [6.89, 7.42, 0.04], [10.12, 11.85, 13.64], [5.41, 7.22, 11.05], [10.09, 13.43, 9.92], [3.86, 7.95, 3.15], [10.64, 7.95, 5.77], [2.1, 10.28, 13.26], [5.85, 12.31, 9.16], [3.06, 5.42, 13.65], [13.94, 1.0, 11.74], [8.47, 4.49, 10.75], [10.39, 8.51, 1.01], [1.82, 1.39, 0.67], [7.66, 13.82, 1.34], [1.15, 8.37, 8.98], [0.57, 4.13, 3.24], [13.14, 10.56, 0.73], [1.12, 14.24, 4.28], [5.12, 2.26, 0.03], [5.95, 5.02, 2.3]]}}, "density": {"method": "The volume that VASP's r²SCAN+rVV10 gave after the learned potential's quench.", "known_error": "It was about 4% under the measured density in 32 chalcogenide glasses and films.", "g_per_cm3": 5.34}, "thermal_conductivity": {"method": "Calculated by the harmonic theory of Allen and Feldman, in r²SCAN+rVV10 without spin, by our plane-wave PAW DFT code. That relaxed the cell's atoms again at its volume, to 0.003 eV/Å, and found its force constants by perturbation theory, at 300 eV and Γ. They were interpolated to 4×4×4 wavevectors, with the long-ranged forces of the Born charges. A mode's diffusivity sums its couplings to the others by the heat flux, and we gave that sum's delta function a Gaussian's standard deviation of 0.35 meV, which is four spacings of the lower half of the modes. The modes have Bose–Einstein statistics, and the structure is frozen at every temperature. Anharmonicity, the long free paths of sound waves, any electrons' heat and a film's interfaces are left out.", "known_error": "It usually reads low, and it failed its check on changes. For about 35 chalcogenide glasses and films at room temperature, it gave a median of about 0.75 of the measured value, and 0.6 to 1.15 for eight in ten. Most bulk selenides read about 0.7, as did Ge₂Sb₂Te₅, the best-measured film, while one laboratory's films and two Te-rich glasses mostly read high. It followed the changes among bulk Ge–Ga–Se glasses, but among like tellurides it did worse than assuming none. Other temperatures are unchecked, and many such glasses soften or crystallise below 600 K.", "at_300_k_w_per_m_k": 0.166, "along_x_y_and_z_at_300_k_w_per_m_k": [0.166, 0.156, 0.175], "by_temperature_w_per_m_k": {"100 K": 0.149, "150 K": 0.159, "200 K": 0.163, "250 K": 0.165, "300 K": 0.166, "400 K": 0.167, "500 K": 0.167, "600 K": 0.168}}, "dielectric_response": {"method": "Perturbation theory in r²SCAN+rVV10 by our DFT code, on one shifted k-point, with the ions' part from the harmonic modes at Γ. One soft mode can dominate that part in a cell.", "known_error": "These weren't checked against measurements, and defect levels in a quenched cell's gap can inflate them. In 99 chalcogenide cells the electronic constant was a median 6% above that of a method in VASP, and the static one 9%. In this cell, the program warned that the k-points may be too few for this response.", "electronic_dielectric_constant": 13.4, "static_dielectric_constant": 31.3, "mean_born_charges_e": {"As": -0.59, "Sb": 2.67, "Se": -2.24}}, "run_times": ["r²SCAN+rVV10 relaxation, perturbation theory with a field and Allen–Feldman sums in our DFT code (98 atoms): 1,073 s on 16 vCPUs (AMD EPYC)."]}